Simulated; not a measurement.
{"formula": "Na3LiNiSeO6", "space_group": "C2", "property": "band gap", "method": {"name": "HSE06, without phonons or spin–orbit coupling", "program": "dft", "known_error": "In our tests on 44 magnetic insulators of 3d metals, HSE06 missed the measured gap, mostly an edge of absorption, by 0.7 eV on average, and was usually too wide."}, "notes": ["The least direct gap is taken within one spin.", "HSE06's band edges were sought on its k-mesh, at points where the ground state's bands lie at or near their edges, and where its own levels pointed to a narrower gap. So a place that symmetry doesn't fix is usually taken from those bands, and is only rough.", "Excitations within a partly filled d shell can absorb light far below this gap.", "Coordinates of k are in the reciprocal axes of the conventional cell.", "The remaining notes are on the crystal's structure and ground state.", "r²SCAN+U can choose the wrong magnetic order, or give one to a crystal that really has none."], "caution": "The crystal's structure or ground state is in some doubt; see the notes after the results.", "values": {"band_gap_eV": 3.48, "gap_type": "indirect, but nearly direct", "valence_top_at": "near k = (0, 0, 0.38)", "conduction_bottom_at": "Γ", "least_direct_gap_eV": 3.49, "least_direct_gap_at": "Γ", "sizes_of_the_largest_moments_within_atomic_spheres_μB": {"Ni": 1.7}}, "structure": {"cell": {"a": 5.17, "b": 8.932, "c": 5.507, "beta": 108.54}, "sites": [["Na", "2a", 0, 0, 0], ["Na", "2a", 0, 0.3201, 0], ["Na", "2a", 0, 0.6704, 0], ["Li", "2b", 0, 0.163, 0.5], ["Ni", "2b", 0, 0.8307, 0.5], ["Se", "2b", 0, 0.4966, 0.5], ["O", "4c", 0.2086, 0.6457, 0.6976], ["O", "4c", 0.2181, 0.3512, 0.6983], ["O", "4c", 0.2255, 0.4936, 0.3041]], "relaxed_in": "r²SCAN+U (U = 2.4 eV on Ni)", "starting_structure": "a calculated one from the Open Quantum Materials Database"}, "ground_state": {"method": "r²SCAN+U", "program": "dft", "energy_above_hull_meV_per_atom": 19, "band_gap_eV": 2.3, "magnetic_order": "ferromagnetic", "kind_of_order_is_decided_in_this_method": false}, "notes_on_the_results": {"notes": ["Both edges belong to the majority spin.", "The remaining notes are on the crystal's structure and ground state.", "The magnetic order is undecided, since the lowest states are too close to rank with confidence.", "The gap depends on the order: in r²SCAN+U and on the same k-points, another state, with opposed spins and no net moment, has a gap that is 0.05 eV wider."]}, "run_times": {"this_property": ["HSE06 single point with band energies (12 atoms, 63 k-points, bands at 7 k-points, spin-polarised): 45 s on 16 vCPUs (AMD EPYC)."]}}